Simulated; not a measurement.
{"formula": "Hf2Pd2AlSb", "space_group": "I-42d", "property": "core-level binding energy in X-ray photoemission", "of": {"line": "Al 2p3/2"}, "method": {"name": "HSE06 without the valence electrons' spin–orbit coupling, with a core electron taken out of one atom in a supercell of 48 atoms, and the valence electrons relaxed (ΔSCF)", "program": "dft", "known_error": "In our tests without moments, this calculation in HSE06 missed 25 measured lines of B to Ti by 0.45 eV on average, mostly on the low side."}, "notes": ["The hole leaves the supercell charged. The DFT code adds 0.11 eV for its periodic images, with the electrons' permittivity of 17.9 to 18.2 that it gives in r²SCAN.", "Counted from the valence band's top, an energy tells as much of that top as of the atom's charge, and a spectrum that is counted from the Fermi level would lie higher.", "If the valence band's top is mainly of the p states of Sb, spin–orbit coupling would raise it, and the energy with it, by tenths of an eV.", "The energies are the calculation's own, with no measured line to set their scale. In the supercell, the DFT code's search for a lower state of the electrons was off. Satellites, vibrations and surfaces are left out.", "The remaining notes are on the crystal's structure and ground state.", "In an intermetallic compound, boride, carbide or silicide of a transition metal, the gap in r²SCAN can be too wide as well as too narrow."], "structure": {"cell": {"a": 6.245, "c": 12.492}, "sites": [["Hf", "8c", 0, 0, 0.2449], ["Pd", "8d", 0.2425, 0.25, 0.125], ["Al", "4a", 0, 0, 0], ["Sb", "4b", 0, 0, 0.5]], "relaxed_in": "r²SCAN", "starting_structure": "a calculated one from the Open Quantum Materials Database"}, "values": {"binding_energy_from_the_valence_band_top_eV": 71.84, "counted_from": "the valence band's top"}, "ground_state": {"method": "r²SCAN", "program": "dft", "energy_above_hull_meV_per_atom": 0, "magnetic_order": "none"}, "notes_on_the_results": {"notes": ["The same calculation in plain r²SCAN gives 73.45 eV. Part of that difference is the core's own, and alike in all of the element's crystals."]}, "run_times": {"this_property": ["HSE06 single point (12 atoms, 32 k-points): 32 s on 16 vCPUs (AMD EPYC).", "r²SCAN DFPT permittivity and Born charges with their ground state (12 atoms, 147 k-points, further k-points of its own for the field's response): 78 s on 16 vCPUs (AMD EPYC).", "pydefect, image-charge correction: 1 s on 4 vCPUs (Intel Xeon).", "HSE06 ΔSCF core-level binding energy from a ground state and a spin-polarised core-hole run (48 atoms, 8 k-points): 29 min on 32 vCPUs (Intel Xeon).", "r²SCAN single point (12 atoms, 32 k-points): 6 s on 4 vCPUs (AMD EPYC).", "r²SCAN ΔSCF core-level binding energy from a ground state and a spin-polarised core-hole run (48 atoms, 8 k-points): 1.9 min on 16 vCPUs (Intel Xeon).", "Together these used 17 vCPU-hours."]}}